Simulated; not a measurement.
{"formula": "YbMgNiH4", "space_group": "P2_13", "property": "phonon spectrum", "method": {"name": "harmonic phonons by finite displacements in r²SCAN", "program": "The DFT code for the forces and phonopy 4.13 for the interpolation, with our own scripts for the force constants and sums", "known_error": "In our tests of r²SCAN on insulators without moments, the highest optical frequency at Γ, without any longitudinal shift, was typically 1.3% from the measured one (91 crystals) and the entropy at 298 K 1.2% (62), with nine in ten within about 6 and 4%, but one soft polar mode was 30% too low."}, "notes": ["The force constants are from frozen waves at 4 distinct wavevectors, on a superlattice that is at least 13 Å across.", "The LO–TO splitting is from Born charges and ε∞ found by perturbation theory with r²SCAN.", "The sums over the modes are given whether or not the crystal survives to each temperature, and leave out anharmonicity and thermal expansion.", "An instability between the calculated wavevectors could be missed, as could a weak one to a uniform strain.", "The Debye temperature is that of a Debye spectrum with the same mean frequency, and can lie far from the usual one, which rests on the sound waves.", "The dispersion's lines are in the reciprocal axes of the conventional cell, and run from Γ up to the wave that doubles the primitive cell. A point with * is interpolated, which is least sure for the lowest branches, and can make a real mode imaginary. At ζ = 0 the longitudinal modes have their shift for that direction.", "The values leave out spin–orbit coupling.", "The remaining notes are on the crystal's structure and ground state.", "r²SCAN binds trivalent Yb too weakly, by about 0.6 eV for each Yb atom beyond its usual error, and divalent YbCl₂ by 0.4, in our tests against measurement.", "r²SCAN puts ytterbium's filled 4f states too high, so the real gap may be much wider than r²SCAN's.", "With spin–orbit coupling a gap in r²SCAN is usually too narrow, so it needn't be nearer the real one than the gap without."], "values": {"has_imaginary_modes": false, "highest_frequency_cm-1": 1611, "optical_frequencies_at_gamma_cm-1": [26, 31, 31, 31, 83, 83, 85, 85, 85, 118, 118, 118, 126, 144, 144, 149, 149, 149, 180, 199, 199, 199, 220, 220, 220, 294, 294, 294, 303, 303, 317, 317, 317, 546, 546, 546, 556, 556, 556, 571, 571, 587, 587, 587, 608, 769, 769, 769, 778, 778, 784, 784, 784, 819, 819, 819, 871, 871, 871, 875, 884, 884, 884, 887, 887, 1495, 1495, 1495, 1508, 1519, 1519, 1527, 1527, 1527, 1553, 1553, 1553, 1587, 1587, 1587, 1611], "frequencies_at_zone_boundary_cm-1": {"X": [21, 21, 34, 34, 64, 64, 69, 69, 78, 78, 85, 85, 115, 115, 127, 127, 140, 140, 158, 158, 173, 173, 193, 193, 202, 202, 225, 225, 296, 296, 300, 300, 308, 308, 323, 323, 537, 537, 552, 552, 567, 567, 575, 575, 589, 589, 598, 598, 773, 773, 775, 775, 780, 780, 793, 793, 817, 817, 843, 843, 875, 875, 880, 880, 883, 883, 889, 889, 1498, 1498, 1503, 1503, 1521, 1521, 1523, 1523, 1546, 1546, 1556, 1556, 1582, 1582, 1601, 1601], "M": [25, 25, 28, 28, 64, 64, 74, 74, 81, 81, 83, 83, 121, 121, 122, 122, 146, 146, 148, 148, 182, 182, 194, 194, 201, 201, 221, 221, 293, 293, 299, 299, 313, 313, 320, 320, 538, 538, 551, 551, 562, 562, 576, 576, 594, 594, 595, 595, 771, 771, 775, 775, 786, 786, 792, 792, 821, 821, 845, 845, 866, 866, 879, 879, 887, 887, 889, 889, 1496, 1496, 1506, 1506, 1519, 1519, 1521, 1521, 1551, 1551, 1553, 1553, 1588, 1588, 1596, 1596], "R": [29, 29, 29, 29, 72, 72, 72, 72, 76, 76, 76, 76, 133, 133, 133, 133, 133, 133, 133, 133, 188, 188, 188, 188, 216, 216, 216, 216, 295, 295, 295, 295, 317, 317, 317, 317, 544, 544, 544, 544, 566, 566, 566, 566, 594, 594, 594, 594, 772, 772, 772, 772, 790, 790, 790, 790, 836, 836, 836, 836, 869, 869, 869, 869, 889, 889, 889, 889, 1498, 1498, 1498, 1498, 1517, 1517, 1517, 1517, 1556, 1556, 1556, 1556, 1592, 1592, 1592, 1592]}, "dispersion_cm-1": {"(ζ, 0, 0)": {"ζ = 0": [0, 0, 0, 26, 31, 31, 47, 83, 83, 85, 85, 86, 118, 118, 126, 133, 144, 144, 149, 149, 150, 180, 199, 199, 200, 220, 220, 224, 294, 294, 303, 303, 305, 317, 317, 322, 546, 546, 546, 556, 556, 556, 571, 571, 587, 587, 594, 608, 769, 769, 777, 778, 778, 784, 784, 788, 819, 819, 820, 871, 871, 871, 875, 884, 884, 887, 887, 894, 1495, 1495, 1504, 1508, 1519, 1519, 1527, 1527, 1530, 1553, 1553, 1555, 1587, 1587, 1587, 1611], "ζ = 1/4*": [20, 24, 24, 38, 40, 45, 54, 80, 81, 81, 86, 86, 116, 117, 121, 134, 140, 145, 150, 156, 158, 183, 189, 200, 201, 210, 224, 224, 293, 297, 300, 302, 306, 312, 321, 322, 537, 547, 549, 551, 560, 564, 570, 576, 587, 590, 593, 606, 770, 771, 775, 778, 779, 782, 790, 790, 817, 819, 827, 861, 870, 875, 879, 883, 884, 885, 886, 893, 1495, 1498, 1503, 1505, 1519, 1520, 1524, 1526, 1537, 1549, 1555, 1557, 1583, 1585, 1593, 1608], "ζ = 1/2": [21, 21, 34, 34, 64, 64, 69, 69, 78, 78, 85, 85, 115, 115, 127, 127, 140, 140, 158, 158, 173, 173, 193, 193, 202, 202, 225, 225, 296, 296, 300, 300, 308, 308, 323, 323, 537, 537, 552, 552, 567, 567, 575, 575, 589, 589, 598, 598, 773, 773, 775, 775, 780, 780, 793, 793, 817, 817, 843, 843, 875, 875, 880, 880, 883, 883, 889, 889, 1498, 1498, 1503, 1503, 1521, 1521, 1523, 1523, 1546, 1546, 1556, 1556, 1582, 1582, 1601, 1601]}, "(ζ, ζ, 0)": {"ζ = 0": [0, 0, 0, 26, 31, 31, 47, 83, 83, 85, 85, 86, 118, 118, 126, 133, 144, 144, 149, 149, 150, 180, 199, 199, 200, 220, 220, 224, 294, 294, 303, 303, 305, 317, 317, 322, 546, 546, 546, 556, 556, 556, 571, 571, 587, 587, 594, 608, 769, 769, 777, 778, 778, 784, 784, 788, 819, 819, 820, 871, 871, 871, 875, 884, 884, 887, 887, 894, 1495, 1495, 1504, 1508, 1519, 1519, 1527, 1527, 1530, 1553, 1553, 1555, 1587, 1587, 1587, 1611], "ζ = 1/4*": [23, 23, 25, 37, 43, 53, 69, 77, 80, 83, 84, 86, 116, 119, 121, 134, 137, 147, 148, 159, 163, 186, 188, 199, 200, 207, 223, 224, 292, 297, 298, 301, 308, 313, 321, 322, 538, 543, 549, 552, 559, 568, 571, 576, 588, 591, 594, 603, 769, 772, 774, 777, 780, 785, 790, 792, 817, 820, 831, 857, 867, 876, 876, 882, 883, 886, 888, 893, 1495, 1499, 1502, 1506, 1519, 1519, 1524, 1525, 1541, 1551, 1553, 1557, 1582, 1586, 1593, 1606], "ζ = 1/2": [25, 25, 28, 28, 64, 64, 74, 74, 81, 81, 83, 83, 121, 121, 122, 122, 146, 146, 148, 148, 182, 182, 194, 194, 201, 201, 221, 221, 293, 293, 299, 299, 313, 313, 320, 320, 538, 538, 551, 551, 562, 562, 576, 576, 594, 594, 595, 595, 771, 771, 775, 775, 786, 786, 792, 792, 821, 821, 845, 845, 866, 866, 879, 879, 887, 887, 889, 889, 1496, 1496, 1506, 1506, 1519, 1519, 1521, 1521, 1551, 1551, 1553, 1553, 1588, 1588, 1596, 1596]}, "(ζ, ζ, ζ)": {"ζ = 0": [0, 0, 0, 26, 31, 31, 47, 83, 83, 85, 85, 86, 118, 118, 126, 133, 144, 144, 149, 149, 150, 180, 199, 199, 200, 220, 220, 224, 294, 294, 303, 303, 305, 317, 317, 322, 546, 546, 546, 556, 556, 556, 571, 571, 587, 587, 594, 608, 769, 769, 777, 778, 778, 784, 784, 788, 819, 819, 820, 871, 871, 871, 875, 884, 884, 887, 887, 894, 1495, 1495, 1504, 1508, 1519, 1519, 1527, 1527, 1530, 1553, 1553, 1555, 1587, 1587, 1587, 1611], "ζ = 1/4*": [23, 24, 26, 34, 51, 55, 76, 76, 79, 82, 83, 85, 119, 119, 123, 132, 139, 141, 146, 158, 167, 187, 189, 199, 201, 207, 222, 223, 292, 297, 297, 300, 310, 314, 320, 322, 541, 542, 544, 555, 558, 568, 571, 576, 589, 592, 594, 601, 769, 773, 773, 777, 782, 786, 791, 792, 819, 823, 833, 854, 866, 874, 875, 878, 885, 887, 889, 892, 1495, 1499, 1501, 1506, 1518, 1518, 1523, 1523, 1545, 1553, 1554, 1556, 1584, 1587, 1593, 1603], "ζ = 1/2": [29, 29, 29, 29, 72, 72, 72, 72, 76, 76, 76, 76, 133, 133, 133, 133, 133, 133, 133, 133, 188, 188, 188, 188, 216, 216, 216, 216, 295, 295, 295, 295, 317, 317, 317, 317, 544, 544, 544, 544, 566, 566, 566, 566, 594, 594, 594, 594, 772, 772, 772, 772, 790, 790, 790, 790, 836, 836, 836, 836, 869, 869, 869, 869, 889, 889, 889, 889, 1498, 1498, 1498, 1498, 1517, 1517, 1517, 1517, 1556, 1556, 1556, 1556, 1592, 1592, 1592, 1592]}}, "density_of_states": {"bin_width_cm-1": 100, "percent_of_modes": [14, 14, 9, 5, 0, 14, 0, 10, 14, 0, 0, 0, 0, 0, 2, 16, 1]}, "mean_frequency_cm-1": 642, "mean_frequency_by_element_cm-1": {"Yb": 67, "Mg": 260, "Ni": 188, "H": 995}, "debye_temperature_of_the_mean_frequency_K": 1231, "widest_gap_cm-1": 600, "branch_groups": [{"branches": 12, "range_cm-1": [0, 86], "kinetic_energy_percent": {"Yb": 89}}, {"branches": 16, "range_cm-1": [114, 225], "kinetic_energy_percent": {"Ni": 59, "Mg": 31}}, {"branches": 8, "range_cm-1": [292, 323], "kinetic_energy_percent": {"Mg": 82, "Ni": 16}}, {"branches": 8, "range_cm-1": [536, 577], "kinetic_energy_percent": {"H": 99}}, {"branches": 4, "range_cm-1": [586, 608], "kinetic_energy_percent": {"H": 99}}, {"branches": 8, "range_cm-1": [769, 793], "kinetic_energy_percent": {"H": 100}}, {"branches": 12, "range_cm-1": [816, 894], "kinetic_energy_percent": {"H": 99}}, {"branches": 4, "range_cm-1": [1494, 1508], "kinetic_energy_percent": {"H": 99}}, {"branches": 8, "range_cm-1": [1517, 1557], "kinetic_energy_percent": {"H": 99}}, {"branches": 4, "range_cm-1": [1582, 1611], "kinetic_energy_percent": {"H": 99}}], "zero_point_energy_meV_per_atom": 119.4, "vibrational_free_energy_meV_per_atom": {"50 K": 119, "100 K": 116, "200 K": 106, "298 K": 91, "600 K": 16, "1000 K": -130}, "vibrational_entropy_J_per_K_mol_atoms": {"50 K": 2.9, "100 K": 6.6, "200 K": 12.8, "298 K": 17.7, "600 K": 29.5, "1000 K": 40.3}, "isochoric_heat_capacity_J_per_K_mol_atoms": {"50 K": 3.9, "100 K": 7.0, "200 K": 10.9, "298 K": 13.9, "600 K": 19.6, "1000 K": 22.5}, "isochoric_specific_heat_at_298_K_J_per_g_K": 0.375, "mean_on_site_force_constant_N_per_m": {"Yb": 67, "Mg": 110, "Ni": 224, "H": 68}, "rms_displacement_along_one_axis_at_298_K_Å": {"Yb": 0.158, "Mg": 0.102, "Ni": 0.094, "H": 0.164}, "rms_displacement_along_one_axis_at_0_K_Å": {"Yb": 0.045, "Mg": 0.056, "Ni": 0.045, "H": 0.143}}, "structure": {"cell": {"a": 6.608}, "sites": [["Yb", "4a", 0.3501, 0.3501, 0.3501], ["Mg", "4a", 0.6585, 0.6585, 0.6585], ["Ni", "4a", 0.0444, 0.0444, 0.0444], ["H", "4a", 0.9069, 0.9069, 0.9069], ["H", "12b", 0.0604, 0.5584, 0.2408]], "relaxed_in": "r²SCAN", "starting_structure": "a calculated one from the Materials Project"}, "ground_state": {"method": "r²SCAN", "program": "dft", "energy_above_hull_meV_per_atom": 24, "magnetic_order": "none"}, "notes_on_the_results": {"notes": ["The optical frequencies at Γ are without the shift of the longitudinal modes, which takes none above the highest.", "The zone's boundary is listed only where a wave doubles the cell. The softest mode there has 96% of its kinetic energy on Yb. Yb moves furthest."]}, "run_times": {"this_property": ["r²SCAN single point, 64 runs: from 23 s (28 atoms, 256 k-points) to 4.9 min (56 atoms, 128 k-points) on 16 vCPUs, summing to 2.4 h.", "r²SCAN DFPT permittivity and Born charges with their ground state (28 atoms, 128 k-points, 360-point k-mesh for the field's response in a reduced basis): 19 min on 16 vCPUs (Intel Xeon).", "phonopy, phonon spectrum and thermal properties from given force constants (28 atoms): 3 s on 4 vCPUs (AMD EPYC).", "phonopy, phonon density of states from given force constants (28 atoms): 2 s on 4 vCPUs (AMD EPYC).", "phonopy, phonon dispersion from given force constants (28 atoms): 2 s on 4 vCPUs (AMD EPYC).", "Together these used 44 vCPU-hours."]}}